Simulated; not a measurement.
{"formula": "Fr2NaHoBr6", "space_group": "Fm-3m", "property": "refractive index and optical absorption", "method": {"name": "r²SCAN+rVV10 by independent particles, moved to HSE06's gap, without excitons, local fields, phonons or spin–orbit coupling", "program": "our DFT code", "known_error": "We have no test with 4f electrons held in the core, and in our tests on 54 other crystals with direct gaps over 1.2 eV, it missed the refractive index measured below the gap by 3% on average."}, "notes": ["The 4f electrons of Ho are held in the core, so every transition from or to them is missing, and the real crystal can absorb light below these onsets.", "The onsets rest on HSE06's gap, which is too narrow in such halides, and leave out excitons, which lower a real edge and so take back part of that error. In our tests on five, that gap lay from 1.5 eV under the measured edge of absorption to 0.3 above it.", "The remaining notes are on the crystal's structure and ground state.", "Nearly all the compounds of Fr from which the hull is built are copies of like elements' compounds, so a missing competing phase is likelier than usual.", "Ho is calculated as trivalent, with its 4f electrons held in the core, so their moment and levels are left out. Its PAW file is pslibrary's, regenerated with an added f projector that was set by agreement with VASP.", "The gap in r²SCAN+rVV10 is usually too narrow, but the 4f levels that are left out, above all Pr's and Tb's, can really lie inside a wide gap, and make the real one narrower still.", "With spin–orbit coupling a gap in r²SCAN+rVV10 is usually too narrow, so it needn't be nearer the real one than the gap without.", "The ground state's values with spin–orbit coupling are our DFT code's without it, plus the changes that VASP finds in r²SCAN, since our DFT code can't add it with our PAW files that hold 4f electrons in the core."], "caution": "Some of these results are doubtful; see the notes after them.", "values": {"refractive_index_at_long_wavelengths": 1.78, "electronic_permittivity": 3.18, "refractive_index_at_589_nm": 1.82, "abbe_number": 34, "onset_of_direct_absorption_at_1_per_μm_eV": 5.75, "onset_above_band_gap_eV": 0.17, "onset_of_direct_absorption_at_10_per_μm_eV": 5.9, "direct_absorption_at_589_nm_per_μm": 0, "efficiency_of_an_ideal_solar_cell_0.5_μm_thick_by_direct_absorption_percent": 0.0}, "structure": {"cell": {"a": 11.229}, "sites": [["Fr", "8c", 0.25, 0.25, 0.25], ["Na", "4a", 0, 0, 0], ["Ho", "4b", 0.5, 0.5, 0.5], ["Br", "24e", 0.2546, 0, 0]], "relaxed_in": "r²SCAN+rVV10", "starting_structure": "a guess, made by putting other elements into another crystal's structure, with its cell estimated from like compounds, by learned potentials and a fit to DFT's volumes"}, "ground_state": {"method": "r²SCAN+rVV10", "program": "our DFT code", "energy_above_hull_meV_per_atom": 0, "magnetic_order_without_4f_moments": "none"}, "notes_on_the_results": {"notes": ["Every transition is moved up by 0.72 eV, which makes the least direct gap 5.58 eV, as in HSE06. That is also its band gap.", "The transition across r²SCAN+rVV10's least direct gap, at Γ, is forbidden or nearly so: its Kane energy 2|p|²/m is under 0.01 eV. The first transition at that point whose mean Kane energy is 1 eV or more lies 0.20 eV higher.", "Up to 13 eV, the mean ε₂, smoothed by 0.1 eV, has peaks of 4.5 at 6.3 eV, 5.1 at 8.7 eV and 5.3 at 9.3 eV.", "Spin–orbit coupling, which is left out, narrows the least direct gap by an estimated 0.16 eV, and may move the onsets by as much.", "The remaining notes are on the crystal's structure and ground state.", "The ground state's band edges weren't searched for again with spin–orbit coupling, so its gap with that may be too wide."]}, "run_times": {"this_property": ["Our DFT code, HSE06 single point with band energies (10 atoms, 16 k-points, bands at 2 k-points): 1.9 min on 16 vCPUs (Intel Xeon).", "Our DFT code, r²SCAN+rVV10 single point with independent-particle optics, 2 runs (10 atoms, 4×4×4 k-mesh): 47 s (1 k-point for the optics, 38 empty bands) and 3.1 min (66 empty bands, k·p interpolation between the k-points) on 4 vCPUs (Intel Xeon).", "Together these used 47 vCPU-minutes."]}}